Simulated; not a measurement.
{"formula": "Li3TiF8", "space_group": "Cmcm", "property": "relaxed structure and formation energy", "method": {"name": "r²SCAN", "program": "dft", "known_error": "On oxides and halides in our tests, it missed measured formation enthalpies by 0.07 eV per atom and volumes by 1% on average. Its competing phases and elements may have used any of our builds. Put on one zero, their energies agreed within 0.13 meV per atom in nine of ten, but about one magnetic run in fifty ended in another state."}, "notes": ["A learned potential took the relaxation's first steps, and DFT finished it. No distortion of lower symmetry was looked for, except any that an order of spins or orbitals brings, so the crystal may be unstable against one.", "The hull is built from a list of measured and predicted phases of these elements, in the same method. Most of those were relaxed by a learned potential and then loosely by DFT, which in a few left the potential's cell as it was.", "In our tests the cohesive energies of 22 transition metals missed by 0.4 eV per atom on average, and a compound carries its elements' errors in proportion.", "A label such as Li1 counts that element's sites, in the structure's order.", "The formation energy is relative to bcc Li, ω-Ti (lower in r²SCAN than its usual form) and F₂ molecules.", "Our list of phases has no other structure of this formula, so none was compared.", "Where the moments lie on non-metals, the gap in r²SCAN can be far narrower than a hybrid functional's.", "r²SCAN can choose the wrong magnetic order, or give one to a crystal that really has none."], "caution": "Some of these results are doubtful; see the notes after them.", "structure": {"cell": {"a": 6.602, "b": 12.652, "c": 6.471}, "sites": [["Li", "4c", 0, 0.0517, 0.25], ["Li", "8g", 0.2162, 0.3843, 0.25], ["Ti", "4c", 0, 0.6411, 0.25], ["F", "8f", 0, 0.075, 0.5452], ["F", "8f", 0, 0.3659, 0.0409], ["F", "8g", 0.199, 0.7429, 0.25], ["F", "8g", 0.2028, 0.5357, 0.25]], "relaxed_in": "r²SCAN", "before_relaxation": {"source": "a guess, made by putting other elements into another crystal's structure, and relaxing or resizing it with learned potentials", "space_group": "Cmcm", "cell": {"a": 6.628, "b": 12.702, "c": 6.403}, "sites": [["Li", "4c", 0, 0.0519, 0.25], ["Li", "8g", 0.2252, 0.3866, 0.25], ["Ti", "4c", 0, 0.643, 0.25], ["F", "8f", 0, 0.075, 0.5599], ["F", "8f", 0, 0.3652, 0.0438], ["F", "8g", 0.1972, 0.7449, 0.25], ["F", "8g", 0.2034, 0.5388, 0.25]]}}, "values": {"formation_energy_eV_per_atom": -3.115, "energy_above_hull_meV_per_atom": 48, "cohesive_energy_eV_per_atom": 4.49, "band_gap_eV": 2.06, "gap_is_direct": false, "least_direct_gap_eV": 2.11, "density_g_per_cm3": 2.71, "volume_Å3_per_atom": 11.26, "magnetic_order": "ferromagnetic", "kind_of_order_is_decided_in_this_method": false, "net_moment_μB_per_formula_unit": 1.0, "dimensions_of_bonding": 3, "is_polar": false, "nearest_neighbours_Å": {"Ti–F": 1.84, "Li–F": 1.87}, "neighbours": {"Li1": "6 F (2 at 1.93, 2 at 1.97 and 2 at 2.08 Å)", "Li2": "6 F (4 at 1.87 to 1.98 and 2 at 2.35 Å) [LiF₆ octahedron, uneven bonds, angles 69 to 102°]", "Ti": "6 F (2 at 1.84, 2 at 1.88 and 2 at 1.89 Å) [TiF₆ octahedron]", "F1": "4 Li (1 at 1.93, 1 at 2.08 and 2 at 2.35 Å, the nearest two 121° apart)", "F2 and F4": "1 Ti at 1.88 to 1.89 Å and 2 Li at 1.92 to 1.98 Å", "F3": "1 Ti at 1.84 Å and 1 Li at 1.87 Å"}, "shortest_distances_of_other_pairs_Å": {"Li–Li": 2.83, "Li–Ti": 3.49}, "lowest_mixture_of_other_formulas": [{"formula": "Li2TiF6", "space_group": "P4_2/mnm", "share_of_atoms": 0.75, "formation_energy_eV_per_atom": -3.507, "structure_is_from": "the Materials Project"}, {"formula": "LiF", "space_group": "Fm-3m", "share_of_atoms": 0.167, "formation_energy_eV_per_atom": -3.171, "structure_is_from": "the Materials Project"}, {"formula": "F2", "space_group": "C2/c", "share_of_atoms": 0.083, "formation_energy_eV_per_atom": -0.048, "structure_is_from": "the Materials Project"}], "energy_above_that_mixture_meV_per_atom": 48}, "notes_on_the_results": {"notes": ["The lowest orders that were compared lie within 1 meV per magnetic atom of each other, so in this method the crystal would order only below about 10 K, if at all, unless other pairs of spins couple more strongly.", "Through its 6 F, Li1 shares faces with 2 Li, edges with 2 Li, and corners with 4 Li (Li–F–Li 126°) and 2 Ti. Through its 6 F, Li2 shares a face with 1 Li, edges with 2 Li, and corners with 2 Li (Li–F–Li 126°) and 4 Ti. Through its 6 F, Ti shares corners with 10 Li.", "The relaxed crystal is itself among the listed phases, one built by analogy with a form of Na₃TiF₈.", "The magnetic order is undecided, since the lowest states are too close to rank with confidence.", "The gap depends on the order: in r²SCAN and on the same k-points, another state, with opposed spins and no net moment, has a gap that is 0.19 eV wider.", "The band gap is indirect, from a point near k = (0.36, 0, 0) to the zone-boundary point k = (0, 1, 0). Both edges of the gap belong to the minority spin. The least direct gap within one spin lies at a point near k = (0.41, 0, 0). Here k is in the reciprocal axes of the conventional cell."]}, "run_times": {"relaxation_and_ground_state": ["The learned potential PET-MAD, first guess at the structure, which DFT may not use (24 atoms): 11 s on 4 vCPUs (AMD EPYC).", "r²SCAN single point, 7 runs (24 atoms): from 11 s (3×3×3 k-mesh, light settings) to 30 s (36 k-points, spin-polarised) on 4 vCPUs (Intel Xeon), summing to 2.2 min.", "r²SCAN single point, 7 runs (spin-polarised): from 7 s to 16 s (both of those: 48 atoms, 18 k-points, light settings) on 16 vCPUs, summing to 79 s.", "r²SCAN relaxation (24 atoms, 36 k-points, spin-polarised, 7 steps): 23 s on 16 vCPUs (Intel Xeon).", "r²SCAN single point, 3 runs (24 atoms, 3×3×3 k-mesh, spin-polarised, light settings): 53 to 70 s each on 4 vCPUs (Intel Xeon), summing to 3.0 min.", "r²SCAN single point, 4 runs (48 atoms, 18 k-points, spin-polarised, light settings): 25 to 66 s each on 16 vCPUs (Intel Xeon), summing to 3.1 min.", "r²SCAN single point with band energies, 2 runs (24 atoms, 128 k-points, spin-polarised): 16 s (bands at 12 k-points) and 34 s (bands at 64 k-points) on 16 vCPUs (Intel Xeon).", "Together these used 1.9 vCPU-hours."]}}